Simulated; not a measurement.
{"formula": "EuNi2P4", "space_group": "Fddd", "property": "Bader charges", "method": {"name": "r²SCAN, with Bader's analysis of the density", "program": "our DFT code", "known_error": "In our tests on over 100 crystals, our DFT code's and VASP's mean charges of an element differed by 0.01 e in the median, and by about 0.3 e at most, in perchlorates, where our DFT code's match a calculation with all the electrons."}, "notes": ["A Bader charge is not an oxidation state: in a salt it's usually smaller, and in an alloy it also counts how the atoms share the space.", "Our own script averages the atoms' charges, and gives any maximum of the density on a bond between two like atoms of a non-metal or metalloid to those atoms.", "Electrons between the atoms, as in an electride, count as an atom's unless the density has a maximum there.", "The remaining notes are on the crystal's structure and ground state.", "r²SCAN puts Eu's filled 4f levels too high, which narrows the gap of a compound of divalent Eu or closes it, and its volume can be 5% too small.", "r²SCAN can choose the wrong magnetic order in a metal."], "caution": "The crystal's structure or ground state is in some doubt; see the notes after the results.", "values": {"mean_charges_e": {"Eu": 1.47, "Ni": 0.04, "P": -0.39}, "mean_basin_volumes_Å3": {"Eu": 18.9, "Ni": 12.8, "P": 17.4}}, "structure": {"origin_choice": 2, "cell": {"a": 5.163, "b": 9.336, "c": 18.961}, "sites": [["Eu", "8a", 0.125, 0.125, 0.125], ["Ni", "16g", 0.125, 0.125, 0.5042], ["P", "32h", 0.064, 0.317, 0.569]], "relaxed_in": "r²SCAN", "starting_structure": "a calculated one from the Open Quantum Materials Database"}, "ground_state": {"method": "r²SCAN", "program": "our DFT code", "energy_above_hull_meV_per_atom": 0, "magnetic_order": "antiferromagnetic", "kind_of_order_is_decided_in_this_method": false}, "notes_on_the_results": {"notes": ["The remaining notes are on the crystal's structure and ground state.", "The magnetic order is undecided, since the lowest states are too close to rank with confidence."]}, "run_times": {"this_property": ["Our DFT code, r²SCAN single point with Bader charges (28 atoms, 192 k-points, spin-polarised): 2.7 min on 16 vCPUs (AMD EPYC)."]}}